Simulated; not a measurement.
{"material": "amorphous La₀.₆Ba₀.₄O₁.₃ on 4H-SiC", "family": "amorphous insulators on GaN and silicon carbide", "design": {"channel": "4H-SiC", "host": "La", "guest": "Ba", "share": 0.4, "nitrogen": 0}, "what": "one periodic stack of amorphous La₀.₆Ba₀.₄O₁.₃ and 4H-SiC(0001), with two interfaces", "formula": "Ba15La22C120H24O60Si120", "method": "Quenched from the melt with the learned potential PET-MAD, and partly relaxed in r²SCAN with the channel's inner planes held. The barriers use this stack's line-up, HSE06 edges for the channel, and dielectric-dependent PBE0 edges for the vibrating glass. The channel is two mirrored halves, whose backs are capped with hydrogen and face each other across a gap.", "check_against_measurements": {"summary": "Barriers for holes were compared with 18 photoemission values from three groups, mostly of simple oxides on GaN. A change of insulator within one group's values was 0.63 eV off, against 1.03 eV for predicting no change, but among the metal oxides alone it was hardly better than predicting no change. Barriers for electrons failed the same check (1.6 eV off, no better than no change), and oxynitrides, the interface's own dipole and the other properties are unchecked.", "properties": {"barrier for holes": {"bar": "missed, with an error in a change of 0.63 eV, where 0.5 was allowed and predicting no change gives 1.03", "least_change_taken_as_resolved": "0.65 eV"}}, "failed": {"barrier for electrons": "an error in a change of 1.63 eV, against a bar of 0.50 and 1.60 for predicting no change"}}, "caveats": ["The hybrid's gaps of these glasses can miss those of real films by about 2 eV either way. Silica's is 9.9 eV against a measured 8.9 (Afanas'ev and Stesmans, 2000), and MgO's barriers on GaN are 2.3 eV for holes and 0.1 for electrons, against a measured 1.2 and 2.8 (Supardan and colleagues, 2019)."], "caution": "Some of these results are doubtful; see the notes after them.", "quench_ps": 13.8, "barriers_ev": {"electrons": -0.524, "holes": 1.897}, "r2scan_gap_at_one_k_point_ev": 1.82, "largest_force_left_ev_angstrom": 0.049, "structure_from_learned_potential": {"lattice_angstrom": [[9.228, 5.328, 0.0], [-9.228, 5.328, 0.0], [0.0, 0.0, 49.972]], "sites_fractional": [["Si", 0.0058, 0.4972, 0.5489], ["Si", 0.1636, 0.8298, 0.5499], ["Si", 0.0001, 0.0018, 0.5516], ["Si", 0.1716, 0.3369, 0.5502], ["Si", 0.3328, 0.6675, 0.5363], ["Si", 0.3354, 0.1688, 0.5496], ["Si", 0.5046, 0.507, 0.5479], ["Si", 0.6667, 0.8352, 0.5478], ["Si", 0.494, 0.9975, 0.5498], ["Si", 0.6693, 0.338, 0.5504], ["Si", 0.8316, 0.6707, 0.5492], ["Si", 0.8355, 0.1679, 0.5492], ["C", 0.1651, 0.6668, 0.5347], ["C", 0.3303, 0.9987, 0.5366], ["C", 0.1676, 0.1681, 0.5373], ["C", 0.335, 0.5007, 0.5347], ["C", 0.5003, 0.8363, 0.5348], ["C", 0.5025, 0.3368, 0.5366], ["C", 0.6681, 0.6703, 0.5349], ["C", 0.8347, 0.0011, 0.5364], ["C", 0.6646, 0.1667, 0.5374], ["C", 0.8375, 0.5027, 0.5372], ["C", 0.0004, 0.8356, 0.537], ["C", 0.0032, 0.3324, 0.5359], ["Si", 0.1645, 0.6667, 0.4967], ["Si", 0.3325, 0.0004, 0.4987], ["Si", 0.1659, 0.1661, 0.499], ["Si", 0.3333, 0.4981, 0.4967], ["Si", 0.5017, 0.8357, 0.4967], ["Si", 0.5009, 0.3337, 0.4986], ["Si", 0.6678, 0.6673, 0.4978], ["Si", 0.8346, 0.0004, 0.4986], ["Si", 0.6661, 0.1672, 0.499], ["Si", 0.8335, 0.4999, 0.4989], ["Si", 0.0001, 0.8346, 0.4989], ["Si", 1.0, 0.3323, 0.4984], ["C", 0.1667, 0.5, 0.4855], ["C", 0.3333, 0.8333, 0.4855], ["C", 0.1667, 1.0, 0.4855], ["C", 0.3333, 0.3333, 0.4855], ["C", 0.5, 0.6667, 0.4855], ["C", 0.5, 0.1667, 0.4855], ["C", 0.6667, 0.5, 0.4855], ["C", 0.8333, 0.8333, 0.4855], ["C", 0.6667, 1.0, 0.4855], ["C", 0.8333, 0.3333, 0.4855], ["C", 0.0, 0.6667, 0.4855], ["C", 0.0, 0.1667, 0.4855], ["Si", 0.1667, 0.5, 0.4476], ["Si", 0.3333, 0.8333, 0.4476], ["Si", 0.1667, 1.0, 0.4476], ["Si", 0.3333, 0.3333, 0.4476], ["Si", 0.5, 0.6667, 0.4476], ["Si", 0.5, 0.1667, 0.4476], ["Si", 0.6667, 0.5, 0.4476], ["Si", 0.8333, 0.8333, 0.4476], ["Si", 0.6667, 1.0, 0.4476], ["Si", 0.8333, 0.3333, 0.4476], ["Si", 0.0, 0.6667, 0.4476], ["Si", 0.0, 0.1667, 0.4476], ["C", 0.1667, 0.6667, 0.435], ["C", 0.3333, 0.0, 0.435], ["C", 0.1667, 0.1667, 0.435], ["C", 0.3333, 0.5, 0.435], ["C", 0.5, 0.8333, 0.435], ["C", 0.5, 0.3333, 0.435], ["C", 0.6667, 0.6667, 0.435], ["C", 0.8333, 0.0, 0.435], ["C", 0.6667, 0.1667, 0.435], ["C", 0.8333, 0.5, 0.435], ["C", 0.0, 0.8333, 0.435], ["C", 0.0, 0.3333, 0.435], ["Si", 0.1667, 0.6667, 0.3972], ["Si", 0.3333, 0.0, 0.3972], ["Si", 0.1667, 0.1667, 0.3972], ["Si", 0.3333, 0.5, 0.3972], ["Si", 0.5, 0.8333, 0.3972], ["Si", 0.5, 0.3333, 0.3972], ["Si", 0.6667, 0.6667, 0.3972], ["Si", 0.8333, 0.0, 0.3972], ["Si", 0.6667, 0.1667, 0.3972], ["Si", 0.8333, 0.5, 0.3972], ["Si", 0.0, 0.8333, 0.3972], ["Si", 0.0, 0.3333, 0.3972], ["C", 1.0, 0.5, 0.3847], ["C", 0.1667, 0.8333, 0.3847], ["C", 0.0, 0.0, 0.3847], ["C", 0.1667, 0.3333, 0.3847], ["C", 0.3333, 0.6667, 0.3847], ["C", 0.3333, 0.1667, 0.3847], ["C", 0.5, 0.5, 0.3847], ["C", 0.6667, 0.8333, 0.3847], ["C", 0.5, 1.0, 0.3847], ["C", 0.6667, 0.3333, 0.3847], ["C", 0.8333, 0.6667, 0.3847], ["C", 0.8333, 0.1667, 0.3847], ["Si", 1.0, 0.5, 0.3468], ["Si", 0.1667, 0.8333, 0.3468], ["Si", 0.0, 0.0, 0.3468], ["Si", 0.1667, 0.3333, 0.3468], ["Si", 0.3333, 0.6667, 0.3468], ["Si", 0.3333, 0.1667, 0.3468], ["Si", 0.5, 0.5, 0.3468], ["Si", 0.6667, 0.8333, 0.3468], ["Si", 0.5, 1.0, 0.3468], ["Si", 0.6667, 0.3333, 0.3468], ["Si", 0.8333, 0.6667, 0.3468], ["Si", 0.8333, 0.1667, 0.3468], ["C", 0.1667, 0.6667, 0.3342], ["C", 0.3333, 0.0, 0.3342], ["C", 0.1667, 0.1667, 0.3342], ["C", 0.3333, 0.5, 0.3342], ["C", 0.5, 0.8333, 0.3342], ["C", 0.5, 0.3333, 0.3342], ["C", 0.6667, 0.6667, 0.3342], ["C", 0.8333, 0.0, 0.3342], ["C", 0.6667, 0.1667, 0.3342], ["C", 0.8333, 0.5, 0.3342], ["C", 0.0, 0.8333, 0.3342], ["C", 0.0, 0.3333, 0.3342], ["H", 0.1667, 0.6667, 0.3128], ["H", 0.3333, 0.0, 0.3128], ["H", 0.1667, 0.1667, 0.3128], ["H", 0.3333, 0.5, 0.3128], ["H", 0.5, 0.8333, 0.3128], ["H", 0.5, 0.3333, 0.3128], ["H", 0.6667, 0.6667, 0.3128], ["H", 0.8333, 0.0, 0.3128], ["H", 0.6667, 0.1667, 0.3128], ["H", 0.8333, 0.5, 0.3128], ["H", 0.0, 0.8333, 0.3128], ["H", 0.0, 0.3333, 0.3128], ["Si", 0.9994, 0.5115, 0.9994], ["Si", 0.169, 0.8334, 0.0058], ["Si", 0.009, 0.0027, 0.9986], ["Si", 0.1641, 0.3326, 0.9987], ["Si", 0.3297, 0.6626, 0.9995], ["Si", 0.3411, 0.166, 0.0003], ["Si", 0.4934, 0.4966, 0.9992], ["Si", 0.6671, 0.8316, 0.9986], ["Si", 0.4976, 0.9929, 0.9997], ["Si", 0.6695, 0.342, 0.0], ["Si", 0.833, 0.6696, 0.0006], ["Si", 0.8309, 0.1725, 0.9968], ["C", 0.1686, 0.6672, 0.014], ["C", 0.3362, 0.9994, 0.0137], ["C", 0.1715, 0.1684, 0.0119], ["C", 0.3294, 0.4978, 0.0125], ["C", 0.4999, 0.8297, 0.0123], ["C", 0.5009, 0.3351, 0.013], ["C", 0.6638, 0.6651, 0.0122], ["C", 0.8372, 0.0036, 0.01], ["C", 0.6637, 0.1671, 0.0113], ["C", 0.8337, 0.5046, 0.0135], ["C", 0.0011, 0.8351, 0.0133], ["C", 0.9978, 0.3376, 0.0108], ["Si", 0.1671, 0.6661, 0.0512], ["Si", 0.3343, 0.0002, 0.0513], ["Si", 0.1675, 0.1674, 0.0499], ["Si", 0.3327, 0.4995, 0.0501], ["Si", 0.5003, 0.8325, 0.05], ["Si", 0.5002, 0.3341, 0.0504], ["Si", 0.6656, 0.6661, 0.05], ["Si", 0.8342, 0.0012, 0.0491], ["Si", 0.6665, 0.1667, 0.0496], ["Si", 0.8331, 0.5004, 0.0506], ["Si", 0.9999, 0.8338, 0.0511], ["Si", 0.9992, 0.3338, 0.0493], ["C", 0.1667, 0.5, 0.0629], ["C", 0.3333, 0.8333, 0.0629], ["C", 0.1667, 1.0, 0.0629], ["C", 0.3333, 0.3333, 0.0629], ["C", 0.5, 0.6667, 0.0629], ["C", 0.5, 0.1667, 0.0629], ["C", 0.6667, 0.5, 0.0629], ["C", 0.8333, 0.8333, 0.0629], ["C", 0.6667, 1.0, 0.0629], ["C", 0.8333, 0.3333, 0.0629], ["C", 0.0, 0.6667, 0.0629], ["C", 0.0, 0.1667, 0.0629], ["Si", 0.1667, 0.5, 0.1008], ["Si", 0.3333, 0.8333, 0.1008], ["Si", 0.1667, 1.0, 0.1008], ["Si", 0.3333, 0.3333, 0.1008], ["Si", 0.5, 0.6667, 0.1008], ["Si", 0.5, 0.1667, 0.1008], ["Si", 0.6667, 0.5, 0.1008], ["Si", 0.8333, 0.8333, 0.1008], ["Si", 0.6667, 1.0, 0.1008], ["Si", 0.8333, 0.3333, 0.1008], ["Si", 0.0, 0.6667, 0.1008], ["Si", 0.0, 0.1667, 0.1008], ["C", 0.1667, 0.6667, 0.1134], ["C", 0.3333, 0.0, 0.1134], ["C", 0.1667, 0.1667, 0.1134], ["C", 0.3333, 0.5, 0.1134], ["C", 0.5, 0.8333, 0.1134], ["C", 0.5, 0.3333, 0.1134], ["C", 0.6667, 0.6667, 0.1134], ["C", 0.8333, 0.0, 0.1134], ["C", 0.6667, 0.1667, 0.1134], ["C", 0.8333, 0.5, 0.1134], ["C", 0.0, 0.8333, 0.1134], ["C", 0.0, 0.3333, 0.1134], ["Si", 0.1667, 0.6667, 0.1512], ["Si", 0.3333, 0.0, 0.1512], ["Si", 0.1667, 0.1667, 0.1512], ["Si", 0.3333, 0.5, 0.1512], ["Si", 0.5, 0.8333, 0.1512], ["Si", 0.5, 0.3333, 0.1512], ["Si", 0.6667, 0.6667, 0.1512], ["Si", 0.8333, 0.0, 0.1512], ["Si", 0.6667, 0.1667, 0.1512], ["Si", 0.8333, 0.5, 0.1512], ["Si", 0.0, 0.8333, 0.1512], ["Si", 0.0, 0.3333, 0.1512], ["C", 1.0, 0.5, 0.1636], ["C", 0.1667, 0.8333, 0.1636], ["C", 0.0, 0.0, 0.1636], ["C", 0.1667, 0.3333, 0.1636], ["C", 0.3333, 0.6667, 0.1636], ["C", 0.3333, 0.1667, 0.1636], ["C", 0.5, 0.5, 0.1636], ["C", 0.6667, 0.8333, 0.1636], ["C", 0.5, 1.0, 0.1636], ["C", 0.6667, 0.3333, 0.1636], ["C", 0.8333, 0.6667, 0.1636], ["C", 0.8333, 0.1667, 0.1636], ["Si", 1.0, 0.5, 0.2015], ["Si", 0.1667, 0.8333, 0.2015], ["Si", 0.0, 0.0, 0.2015], ["Si", 0.1667, 0.3333, 0.2015], ["Si", 0.3333, 0.6667, 0.2015], ["Si", 0.3333, 0.1667, 0.2015], ["Si", 0.5, 0.5, 0.2015], ["Si", 0.6667, 0.8333, 0.2015], ["Si", 0.5, 1.0, 0.2015], ["Si", 0.6667, 0.3333, 0.2015], ["Si", 0.8333, 0.6667, 0.2015], ["Si", 0.8333, 0.1667, 0.2015], ["C", 0.1667, 0.6667, 0.2142], ["C", 0.3333, 0.0, 0.2142], ["C", 0.1667, 0.1667, 0.2142], ["C", 0.3333, 0.5, 0.2142], ["C", 0.5, 0.8333, 0.2142], ["C", 0.5, 0.3333, 0.2142], ["C", 0.6667, 0.6667, 0.2142], ["C", 0.8333, 0.0, 0.2142], ["C", 0.6667, 0.1667, 0.2142], ["C", 0.8333, 0.5, 0.2142], ["C", 0.0, 0.8333, 0.2142], ["C", 0.0, 0.3333, 0.2142], ["H", 0.1667, 0.6667, 0.2356], ["H", 0.3333, 0.0, 0.2356], ["H", 0.1667, 0.1667, 0.2356], ["H", 0.3333, 0.5, 0.2356], ["H", 0.5, 0.8333, 0.2356], ["H", 0.5, 0.3333, 0.2356], ["H", 0.6667, 0.6667, 0.2356], ["H", 0.8333, 0.0, 0.2356], ["H", 0.6667, 0.1667, 0.2356], ["H", 0.8333, 0.5, 0.2356], ["H", 0.0, 0.8333, 0.2356], ["H", 0.0, 0.3333, 0.2356], ["O", 0.5379, 0.6844, 0.635], ["O", 0.2653, 0.2393, 0.6396], ["La", 0.4239, 0.8138, 0.8112], ["Ba", 0.5258, 0.8628, 0.67], ["O", 0.5099, 0.3216, 0.9175], ["O", 0.1807, 0.3214, 0.9023], ["Ba", 0.3366, 0.0858, 0.8043], ["O", 0.809, 0.2425, 0.7224], ["O", 0.644, 0.8325, 0.5797], ["O", 0.6619, 0.8241, 0.966], ["O", 0.7476, 0.0054, 0.7618], ["O", 0.1695, 0.4216, 0.746], ["O", 0.6748, 0.3481, 0.5835], ["O", 0.3641, 0.1513, 0.9686], ["La", 0.4744, 0.7877, 0.9351], ["La", 0.9826, 0.7068, 0.8116], ["La", 0.6659, 0.5542, 0.9365], ["La", 0.6588, 0.1437, 0.6105], ["O", 0.5308, 0.0728, 0.8346], ["O", 0.5853, 0.5306, 0.758], ["O", 0.5868, 0.6847, 0.9071], ["Ba", 0.0325, 0.2467, 0.6195], ["La", 0.7297, 0.3045, 0.8135], ["O", 0.5962, 0.2297, 0.7752], ["La", 0.7675, 0.8261, 0.6158], ["O", 0.8185, 0.18, 0.9641], ["La", 0.8764, 0.9892, 0.8031], ["O", 0.0339, 0.5031, 0.5807], ["O", 0.1542, 0.8012, 0.5818], ["Ba", 0.3036, 0.9067, 0.8792], ["Ba", 0.1842, 0.9773, 0.6163], ["O", 0.4825, 0.9722, 0.9671], ["O", 0.0061, 0.5563, 0.9684], ["Ba", 0.8579, 0.0108, 0.9347], ["O", 0.6518, 0.8472, 0.8309], ["Ba", 0.36, 0.5478, 0.8786], ["O", 0.3155, 0.8993, 0.7658], ["O", 0.3451, 0.1722, 0.5821], ["Ba", 0.0793, 0.4547, 0.9329], ["O", 0.865, 0.0002, 0.8834], ["Ba", 0.1254, 0.3986, 0.803], ["O", 0.8897, 0.7949, 0.777], ["La", 0.5693, 0.0624, 0.7405], ["La", 0.6666, 0.7708, 0.7446], ["O", 0.4774, 0.4836, 0.9669], ["O", 0.2178, 0.8026, 0.8288], ["Ba", 0.3763, 0.67, 0.5973], ["O", 0.4417, 0.6835, 0.7748], ["La", 0.9065, 0.5596, 0.609], ["La", 0.9643, 0.1648, 0.7351], ["O", 0.179, 0.005, 0.911], ["O", 0.8453, 0.6922, 0.9685], ["Ba", 0.4035, 0.2452, 0.6827], ["La", 0.7433, 0.282, 0.6767], ["O", 0.0666, 0.712, 0.7256], ["O", 0.8924, 0.9082, 0.72], ["O", 0.2723, 0.6958, 0.9059], ["O", 0.6799, 0.3665, 0.9678], ["O", 0.1562, 0.3215, 0.9663], ["O", 0.31, 0.6522, 0.9673], ["La", 0.3377, 0.3486, 0.7545], ["O", 0.0746, 0.1382, 0.7745], ["O", 0.3579, 0.5855, 0.8289], ["La", 0.0932, 0.9215, 0.7451], ["O", 0.0347, 0.9967, 0.9663], ["O", 0.9955, 0.0003, 0.5844], ["O", 0.4916, 0.8022, 0.7205], ["O", 0.7381, 0.5377, 0.828], ["O", 0.7407, 0.0213, 0.6402], ["O", 0.2402, 0.1536, 0.726], ["La", 0.6996, 0.036, 0.8627], ["O", 0.9953, 0.9137, 0.8329], ["La", 0.2656, 0.6798, 0.742], ["O", 0.4801, 0.9737, 0.582], ["Ba", 0.1121, 0.1194, 0.8695], ["O", 0.5706, 0.0098, 0.9043], ["La", 0.4596, 0.3591, 0.6128], ["O", 0.8833, 0.3751, 0.6379], ["O", 0.5006, 0.5253, 0.5798], ["O", 0.8985, 0.6845, 0.9132], ["Ba", 0.8955, 0.7121, 0.6853], ["La", 0.5505, 0.5686, 0.8065], ["O", 0.2012, 0.3641, 0.5818], ["La", 0.5759, 0.1729, 0.9395], ["O", 0.9407, 0.4831, 0.7929], ["Ba", 0.799, 0.4736, 0.746], ["O", 0.5553, 0.2375, 0.641], ["O", 0.8761, 0.1955, 0.8282], ["O", 0.5234, 0.0886, 0.6965], ["O", 0.9342, 0.7572, 0.6367], ["Ba", 0.7919, 0.7342, 0.8717], ["O", 0.8163, 0.674, 0.5816], ["La", 0.0656, 0.8074, 0.9435], ["La", 0.2774, 0.2421, 0.9362], ["O", 0.7087, 0.4554, 0.6948], ["O", 0.8413, 0.1731, 0.5815], ["O", 0.3646, 0.3406, 0.8007]]}, "structure_after_r2scan": {"lattice_angstrom": [[9.228, 5.328, 0.0], [-9.228, 5.328, 0.0], [0.0, 0.0, 49.972]], "sites_fractional": [["Si", 0.0059, 0.4956, 0.5487], ["Si", 0.1615, 0.8282, 0.5498], ["Si", 0.9993, 0.0005, 0.5511], ["Si", 0.1703, 0.3349, 0.5499], ["Si", 0.3316, 0.6663, 0.5371], ["Si", 0.3349, 0.1677, 0.5495], ["Si", 0.5038, 0.5047, 0.5478], ["Si", 0.6652, 0.8334, 0.5475], ["Si", 0.4902, 0.9932, 0.5491], ["Si", 0.6685, 0.337, 0.5504], ["Si", 0.8307, 0.6704, 0.5489], ["Si", 0.8348, 0.166, 0.5493], ["C", 0.1645, 0.6658, 0.5347], ["C", 0.3285, 0.9974, 0.5365], ["C", 0.1672, 0.1669, 0.5373], ["C", 0.3341, 0.4999, 0.5348], ["C", 0.4993, 0.8343, 0.5344], ["C", 0.5018, 0.3353, 0.5365], ["C", 0.6669, 0.6687, 0.5348], ["C", 0.8336, 0.9999, 0.5364], ["C", 0.6635, 0.1649, 0.5378], ["C", 0.8371, 0.5021, 0.5375], ["C", 0.9993, 0.8346, 0.5367], ["C", 0.0016, 0.3304, 0.5359], ["Si", 0.1647, 0.6666, 0.4968], ["Si", 0.3319, 0.0, 0.4986], ["Si", 0.1657, 0.1658, 0.4991], ["Si", 0.3332, 0.4983, 0.4968], ["Si", 0.5012, 0.8349, 0.4966], ["Si", 0.5009, 0.3335, 0.4986], ["Si", 0.6676, 0.6671, 0.4978], ["Si", 0.8344, 1.0, 0.4986], ["Si", 0.6656, 0.1667, 0.4991], ["Si", 0.8336, 0.4998, 0.4989], ["Si", 0.0001, 0.8345, 0.4988], ["Si", 0.9997, 0.3318, 0.4984], ["C", 0.1667, 0.5, 0.4855], ["C", 0.3333, 0.8333, 0.4855], ["C", 0.1667, 1.0, 0.4855], ["C", 0.3333, 0.3333, 0.4855], ["C", 0.5, 0.6667, 0.4855], ["C", 0.5, 0.1667, 0.4855], ["C", 0.6667, 0.5, 0.4855], ["C", 0.8333, 0.8333, 0.4855], ["C", 0.6667, 1.0, 0.4855], ["C", 0.8333, 0.3333, 0.4855], ["C", 0.0, 0.6667, 0.4855], ["C", 0.0, 0.1667, 0.4855], ["Si", 0.1667, 0.5, 0.4476], ["Si", 0.3333, 0.8333, 0.4476], ["Si", 0.1667, 1.0, 0.4476], ["Si", 0.3333, 0.3333, 0.4476], ["Si", 0.5, 0.6667, 0.4476], ["Si", 0.5, 0.1667, 0.4476], ["Si", 0.6667, 0.5, 0.4476], ["Si", 0.8333, 0.8333, 0.4476], ["Si", 0.6667, 1.0, 0.4476], ["Si", 0.8333, 0.3333, 0.4476], ["Si", 0.0, 0.6667, 0.4476], ["Si", 0.0, 0.1667, 0.4476], ["C", 0.1667, 0.6667, 0.435], ["C", 0.3333, 0.0, 0.435], ["C", 0.1667, 0.1667, 0.435], ["C", 0.3333, 0.5, 0.435], ["C", 0.5, 0.8333, 0.435], ["C", 0.5, 0.3333, 0.435], ["C", 0.6667, 0.6667, 0.435], ["C", 0.8333, 0.0, 0.435], ["C", 0.6667, 0.1667, 0.435], ["C", 0.8333, 0.5, 0.435], ["C", 0.0, 0.8333, 0.435], ["C", 0.0, 0.3333, 0.435], ["Si", 0.1667, 0.6667, 0.3972], ["Si", 0.3333, 0.0, 0.3972], ["Si", 0.1667, 0.1667, 0.3972], ["Si", 0.3333, 0.5, 0.3972], ["Si", 0.5, 0.8333, 0.3972], ["Si", 0.5, 0.3333, 0.3972], ["Si", 0.6667, 0.6667, 0.3972], ["Si", 0.8333, 0.0, 0.3972], ["Si", 0.6667, 0.1667, 0.3972], ["Si", 0.8333, 0.5, 0.3972], ["Si", 0.0, 0.8333, 0.3972], ["Si", 0.0, 0.3333, 0.3972], ["C", 1.0, 0.5, 0.3847], ["C", 0.1667, 0.8333, 0.3847], ["C", 0.0, 0.0, 0.3847], ["C", 0.1667, 0.3333, 0.3847], ["C", 0.3333, 0.6667, 0.3847], ["C", 0.3333, 0.1667, 0.3847], ["C", 0.5, 0.5, 0.3847], ["C", 0.6667, 0.8333, 0.3847], ["C", 0.5, 1.0, 0.3847], ["C", 0.6667, 0.3333, 0.3847], ["C", 0.8333, 0.6667, 0.3847], ["C", 0.8333, 0.1667, 0.3847], ["Si", 1.0, 0.5, 0.3468], ["Si", 0.1667, 0.8333, 0.3468], ["Si", 0.0, 0.0, 0.3468], ["Si", 0.1667, 0.3333, 0.3468], ["Si", 0.3333, 0.6667, 0.3468], ["Si", 0.3333, 0.1667, 0.3468], ["Si", 0.5, 0.5, 0.3468], ["Si", 0.6667, 0.8333, 0.3468], ["Si", 0.5, 1.0, 0.3468], ["Si", 0.6667, 0.3333, 0.3468], ["Si", 0.8333, 0.6667, 0.3468], ["Si", 0.8333, 0.1667, 0.3468], ["C", 0.1667, 0.6667, 0.3342], ["C", 0.3333, 0.0, 0.3342], ["C", 0.1667, 0.1667, 0.3342], ["C", 0.3333, 0.5, 0.3342], ["C", 0.5, 0.8333, 0.3342], ["C", 0.5, 0.3333, 0.3342], ["C", 0.6667, 0.6667, 0.3342], ["C", 0.8333, 0.0, 0.3342], ["C", 0.6667, 0.1667, 0.3342], ["C", 0.8333, 0.5, 0.3342], ["C", 0.0, 0.8333, 0.3342], ["C", 0.0, 0.3333, 0.3342], ["H", 0.1667, 0.6667, 0.3128], ["H", 0.3333, 0.0, 0.3128], ["H", 0.1667, 0.1667, 0.3128], ["H", 0.3333, 0.5, 0.3128], ["H", 0.5, 0.8333, 0.3128], ["H", 0.5, 0.3333, 0.3128], ["H", 0.6667, 0.6667, 0.3128], ["H", 0.8333, 0.0, 0.3128], ["H", 0.6667, 0.1667, 0.3128], ["H", 0.8333, 0.5, 0.3128], ["H", 0.0, 0.8333, 0.3128], ["H", 0.0, 0.3333, 0.3128], ["Si", 0.9986, 0.5105, 0.9996], ["Si", 0.1681, 0.8324, 0.0093], ["Si", 0.0091, 0.0021, 0.9984], ["Si", 0.1647, 0.3316, 0.9987], ["Si", 0.3299, 0.6616, 0.9999], ["Si", 0.3405, 0.166, 0.0004], ["Si", 0.4932, 0.4962, 0.9994], ["Si", 0.6665, 0.8304, 0.9985], ["Si", 0.4967, 0.9906, 0.9996], ["Si", 0.6685, 0.3395, 0.9997], ["Si", 0.8299, 0.6662, 0.0005], ["Si", 0.8308, 0.1704, 0.9964], ["C", 0.168, 0.6664, 0.0142], ["C", 0.3354, 0.9983, 0.0137], ["C", 0.1709, 0.1672, 0.0119], ["C", 0.3291, 0.4968, 0.0127], ["C", 0.4998, 0.8289, 0.0124], ["C", 0.501, 0.3344, 0.0129], ["C", 0.6635, 0.6646, 0.0123], ["C", 0.8371, 0.0023, 0.0098], ["C", 0.6633, 0.1653, 0.0109], ["C", 0.8325, 0.5024, 0.0134], ["C", 0.9999, 0.8331, 0.0129], ["C", 0.998, 0.3369, 0.0104], ["Si", 0.1671, 0.6656, 0.0517], ["Si", 0.3347, 0.0005, 0.0516], ["Si", 0.1675, 0.1675, 0.0498], ["Si", 0.3328, 0.4992, 0.0501], ["Si", 0.5006, 0.8322, 0.05], ["Si", 0.5002, 0.3342, 0.0502], ["Si", 0.6651, 0.6655, 0.0499], ["Si", 0.8343, 0.0013, 0.0489], ["Si", 0.6665, 0.1662, 0.0494], ["Si", 0.8323, 0.4996, 0.0505], ["Si", 0.999, 0.8332, 0.0513], ["Si", 0.9989, 0.3336, 0.0491], ["C", 0.1667, 0.5, 0.0629], ["C", 0.3333, 0.8333, 0.0629], ["C", 0.1667, 1.0, 0.0629], ["C", 0.3333, 0.3333, 0.0629], ["C", 0.5, 0.6667, 0.0629], ["C", 0.5, 0.1667, 0.0629], ["C", 0.6667, 0.5, 0.0629], ["C", 0.8333, 0.8333, 0.0629], ["C", 0.6667, 1.0, 0.0629], ["C", 0.8333, 0.3333, 0.0629], ["C", 0.0, 0.6667, 0.0629], ["C", 0.0, 0.1667, 0.0629], ["Si", 0.1667, 0.5, 0.1008], ["Si", 0.3333, 0.8333, 0.1008], ["Si", 0.1667, 1.0, 0.1008], ["Si", 0.3333, 0.3333, 0.1008], ["Si", 0.5, 0.6667, 0.1008], ["Si", 0.5, 0.1667, 0.1008], ["Si", 0.6667, 0.5, 0.1008], ["Si", 0.8333, 0.8333, 0.1008], ["Si", 0.6667, 1.0, 0.1008], ["Si", 0.8333, 0.3333, 0.1008], ["Si", 0.0, 0.6667, 0.1008], ["Si", 0.0, 0.1667, 0.1008], ["C", 0.1667, 0.6667, 0.1134], ["C", 0.3333, 0.0, 0.1134], ["C", 0.1667, 0.1667, 0.1134], ["C", 0.3333, 0.5, 0.1134], ["C", 0.5, 0.8333, 0.1134], ["C", 0.5, 0.3333, 0.1134], ["C", 0.6667, 0.6667, 0.1134], ["C", 0.8333, 0.0, 0.1134], ["C", 0.6667, 0.1667, 0.1134], ["C", 0.8333, 0.5, 0.1134], ["C", 0.0, 0.8333, 0.1134], ["C", 0.0, 0.3333, 0.1134], ["Si", 0.1667, 0.6667, 0.1512], ["Si", 0.3333, 0.0, 0.1512], ["Si", 0.1667, 0.1667, 0.1512], ["Si", 0.3333, 0.5, 0.1512], ["Si", 0.5, 0.8333, 0.1512], ["Si", 0.5, 0.3333, 0.1512], ["Si", 0.6667, 0.6667, 0.1512], ["Si", 0.8333, 0.0, 0.1512], ["Si", 0.6667, 0.1667, 0.1512], ["Si", 0.8333, 0.5, 0.1512], ["Si", 0.0, 0.8333, 0.1512], ["Si", 0.0, 0.3333, 0.1512], ["C", 1.0, 0.5, 0.1636], ["C", 0.1667, 0.8333, 0.1636], ["C", 0.0, 0.0, 0.1636], ["C", 0.1667, 0.3333, 0.1636], ["C", 0.3333, 0.6667, 0.1636], ["C", 0.3333, 0.1667, 0.1636], ["C", 0.5, 0.5, 0.1636], ["C", 0.6667, 0.8333, 0.1636], ["C", 0.5, 1.0, 0.1636], ["C", 0.6667, 0.3333, 0.1636], ["C", 0.8333, 0.6667, 0.1636], ["C", 0.8333, 0.1667, 0.1636], ["Si", 1.0, 0.5, 0.2015], ["Si", 0.1667, 0.8333, 0.2015], ["Si", 0.0, 0.0, 0.2015], ["Si", 0.1667, 0.3333, 0.2015], ["Si", 0.3333, 0.6667, 0.2015], ["Si", 0.3333, 0.1667, 0.2015], ["Si", 0.5, 0.5, 0.2015], ["Si", 0.6667, 0.8333, 0.2015], ["Si", 0.5, 1.0, 0.2015], ["Si", 0.6667, 0.3333, 0.2015], ["Si", 0.8333, 0.6667, 0.2015], ["Si", 0.8333, 0.1667, 0.2015], ["C", 0.1667, 0.6667, 0.2142], ["C", 0.3333, 0.0, 0.2142], ["C", 0.1667, 0.1667, 0.2142], ["C", 0.3333, 0.5, 0.2142], ["C", 0.5, 0.8333, 0.2142], ["C", 0.5, 0.3333, 0.2142], ["C", 0.6667, 0.6667, 0.2142], ["C", 0.8333, 0.0, 0.2142], ["C", 0.6667, 0.1667, 0.2142], ["C", 0.8333, 0.5, 0.2142], ["C", 0.0, 0.8333, 0.2142], ["C", 0.0, 0.3333, 0.2142], ["H", 0.1667, 0.6667, 0.2356], ["H", 0.3333, 0.0, 0.2356], ["H", 0.1667, 0.1667, 0.2356], ["H", 0.3333, 0.5, 0.2356], ["H", 0.5, 0.8333, 0.2356], ["H", 0.5, 0.3333, 0.2356], ["H", 0.6667, 0.6667, 0.2356], ["H", 0.8333, 0.0, 0.2356], ["H", 0.6667, 0.1667, 0.2356], ["H", 0.8333, 0.5, 0.2356], ["H", 0.0, 0.8333, 0.2356], ["H", 0.0, 0.3333, 0.2356], ["O", 0.5462, 0.675, 0.6339], ["O", 0.261, 0.2396, 0.6398], ["La", 0.3969, 0.7645, 0.8129], ["Ba", 0.5316, 0.8362, 0.6711], ["O", 0.502, 0.3075, 0.9174], ["O", 0.1583, 0.2971, 0.9025], ["Ba", 0.2898, 0.0268, 0.8072], ["O", 0.7965, 0.1949, 0.7199], ["O", 0.6409, 0.8305, 0.5795], ["O", 0.661, 0.8231, 0.9659], ["O", 0.7395, 0.9663, 0.7601], ["O", 0.1603, 0.3752, 0.7464], ["O", 0.6749, 0.3472, 0.5836], ["O", 0.364, 0.1487, 0.9687], ["La", 0.4691, 0.7738, 0.9356], ["La", 0.9704, 0.6587, 0.8107], ["La", 0.6571, 0.541, 0.9365], ["La", 0.6449, 0.1317, 0.608], ["O", 0.5064, 0.0253, 0.8337], ["O", 0.5594, 0.4827, 0.7583], ["O", 0.5776, 0.6677, 0.9062], ["Ba", 0.0314, 0.2569, 0.6193], ["La", 0.7018, 0.2559, 0.8116], ["O", 0.573, 0.1805, 0.7723], ["La", 0.775, 0.8267, 0.6139], ["O", 0.8198, 0.1763, 0.9635], ["La", 0.8572, 0.9428, 0.8028], ["O", 0.0346, 0.4979, 0.5807], ["O", 0.1469, 0.7972, 0.5816], ["Ba", 0.286, 0.8799, 0.8799], ["Ba", 0.1829, 0.979, 0.6156], ["O", 0.4775, 0.9664, 0.9671], ["O", 0.0093, 0.5605, 0.9687], ["Ba", 0.8567, 0.9996, 0.9342], ["O", 0.6358, 0.8017, 0.8317], ["Ba", 0.342, 0.5269, 0.8794], ["O", 0.2334, 0.8117, 0.7725], ["O", 0.3467, 0.171, 0.582], ["Ba", 0.0622, 0.4342, 0.9343], ["O", 0.8543, 0.9703, 0.882], ["Ba", 0.1036, 0.3485, 0.8034], ["O", 0.8591, 0.7443, 0.777], ["La", 0.5672, 0.0268, 0.7379], ["La", 0.6433, 0.7246, 0.7445], ["O", 0.4777, 0.4857, 0.967], ["O", 0.1903, 0.7353, 0.8336], ["Ba", 0.3754, 0.6585, 0.5971], ["O", 0.4302, 0.6549, 0.7755], ["La", 0.9084, 0.56, 0.6078], ["La", 0.9538, 0.1182, 0.7342], ["O", 0.1678, 0.9912, 0.9108], ["O", 0.8385, 0.6869, 0.9682], ["Ba", 0.3914, 0.2106, 0.6828], ["La", 0.7342, 0.2474, 0.6742], ["O", 0.0474, 0.6634, 0.7239], ["O", 0.8649, 0.8505, 0.7188], ["O", 0.2596, 0.6777, 0.9074], ["O", 0.6791, 0.3613, 0.9673], ["O", 0.157, 0.3168, 0.9662], ["O", 0.3054, 0.6496, 0.968], ["La", 0.319, 0.2887, 0.7557], ["O", 0.0578, 0.0919, 0.7748], ["O", 0.3399, 0.5348, 0.8289], ["La", 0.0642, 0.8637, 0.7449], ["O", 0.0362, 0.9928, 0.9661], ["O", 0.994, 0.9983, 0.584], ["O", 0.468, 0.7643, 0.7213], ["O", 0.7261, 0.4945, 0.8266], ["O", 0.732, 0.0366, 0.6423], ["O", 0.2114, 0.0999, 0.7256], ["La", 0.6802, 0.9961, 0.8623], ["O", 0.0042, 0.8887, 0.8302], ["La", 0.2412, 0.6309, 0.7435], ["O", 0.4693, 0.9617, 0.5813], ["Ba", 0.1026, 0.0996, 0.8695], ["O", 0.5654, 0.9922, 0.9048], ["La", 0.4582, 0.3572, 0.6134], ["O", 0.8968, 0.4002, 0.6413], ["O", 0.5002, 0.5204, 0.5798], ["O", 0.8933, 0.667, 0.9131], ["Ba", 0.88, 0.6629, 0.683], ["La", 0.5335, 0.5238, 0.8067], ["O", 0.2, 0.3609, 0.5816], ["La", 0.5761, 0.1642, 0.9395], ["O", 0.9209, 0.4338, 0.7914], ["Ba", 0.7758, 0.4318, 0.7449], ["O", 0.5437, 0.2183, 0.64], ["O", 0.8489, 0.1509, 0.8269], ["O", 0.5104, 0.0509, 0.6945], ["O", 0.9331, 0.7567, 0.6358], ["Ba", 0.7839, 0.707, 0.8709], ["O", 0.8152, 0.6755, 0.5814], ["La", 0.0558, 0.7881, 0.9435], ["La", 0.2669, 0.2244, 0.9363], ["O", 0.6807, 0.4086, 0.6952], ["O", 0.8401, 0.1695, 0.5817], ["O", 0.3508, 0.2907, 0.802]]}, "definitions": "The barrier for holes is the channel's valence edge less the insulator's, and that for electrons is the insulator's conduction edge less the channel's. By our own rule, the glass's valence edge passes over one filled level for every 20 anions, which in oxides usually puts it 0.2 to 0.7 eV under the highest, and with nitrogen can put it further. Its conduction edge passes over up to as many empty levels that are spread over fewer than ten atoms.", "notes_on_the_results": {"known_limit": "Against 12 measured cases on GaN and SiC, ten of this method's conduction edges were within about 0.8 eV, as often high as low. MgO's was about 3 eV too low, and that of an oxide of Al and Ti 1.5 eV too high. So a change in the barrier for electrons between insulators was no better than predicting none. "}, "run_times": ["r²SCAN and HSE06 on the channel's crystal (8 atoms): 8 s on 16 vCPUs (Intel Xeon).", "melt, quench and vibrations of the glass with PET-MAD, 6 runs (92 atoms): 1,150 to 1,596 s each on 4 vCPUs (AMD EPYC).", "r²SCAN relaxation of the glass in the DFT code, 6 runs (92 atoms): 134 to 683 s each on 16 vCPUs (AMD EPYC, Intel Xeon).", "levels of the glass in the DFT code, once with HSE06 and twice with dielectric-dependent PBE0, 6 runs (92 atoms): 277 to 799 s each on 16 vCPUs (AMD EPYC, Intel Xeon).", "melt and quench of the insulator on the channel with PET-MAD, 10 runs (265 atoms): 785 to 1,496 s each on 16 vCPUs (AMD EPYC, Intel Xeon).", "r²SCAN relaxation of the stack in the DFT code, 10 runs (361 atoms): 229 to 478 s each on 16 vCPUs (AMD EPYC, Intel Xeon)."]}